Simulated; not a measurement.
{"material": "amorphous Si₆₆Zr₂₃Zn₁₁ oxide", "family": "silicate glasses and oxynitrides", "design": {"base": "Si", "second": "Zn", "second_percent": 11, "third": "Zr", "third_percent": 23, "fourth": null, "fourth_percent": 0, "nitrogen": 0}, "nominal_atomic_percent": {"O": 65.4, "Si": 22.84, "Zn": 3.81, "Zr": 7.96}, "method": "The learned potential PET-MAD-S 1.6 cooled 6 melts of about 101 atoms (starting temperature 3800 to 4400 K) at 83 to 98 K/ps, with its pressure corrected to DFT's, to 45% of their starting temperature, and then to 300 K in a few ps. r²SCAN+rVV10 then relaxed each glass's atoms and volume at 0 K. Springs kept the hot anions from pairing. So fast a quench leaves more disorder than a real glass has, and the composition may really crystallise or unmix. VASP then calculated the cells in r²SCAN+rVV10 at one k-point, without spin. A cell counts as relaxed if no force is over 0.15 eV/Å. A learned potential proposes how the ions follow a strain or a field, and directions in which it slides are pinned. That can leave one cell's modulus a fifth too high. The moduli are Voigt's averages, an upper bound. Neighbours are counted within 1.32 times the cation's usual distance to its three nearest anions, and their means are over the cations. The mean bond length averages each kind of bond's median. The formation energy is from the elements' crystals and molecules, whose runs had their own cutoff and k-meshes, with no correction. The electrons' responses are plain r²SCAN's. The spectrum is of independent electrons on a finer mesh, with the empty bands raised by HSE06's shift. Tauc's line is fitted where α is 30,000 to 200,000 per cm, and no gap is given where it ends well below the cells' lowest transitions. The index is at 633 nm, from ε∞ in a finite field, with that spectrum's dispersion.", "check_against_measurements": {"summary": "Against measurements on dense films and bulk glasses of oxides and oxynitrides, this method's mean error, and its root-mean-square error in a change, were: density 1% low and 5% (45 cases); Young's modulus 18% low and 21% (29 cases); index 1% high and 3% (34 cases); dielectric constant κ 3% low and 37% (76 cases); Tauc gap 13% low and 23% (31 cases, and 1 with no value). Over amorphous materials of all sorts, they were 1% high and 2% for 50 bond lengths, and 1% high and 13% for 53 coordination numbers. No formation energy or thermal conductivity was compared.", "properties": {"density": {"bar": "met", "least_change_taken_as_resolved": "12%"}, "Young's modulus": {"bar": "missed, with an error in a change of 21% (23% among films), against a bar of 11% and 64% for predicting no change", "least_change_taken_as_resolved": "26%"}, "refractive index": {"bar": "missed, with an error in a change of 4.1% among films, against a bar of 3.5% and 19% for predicting no change", "least_change_taken_as_resolved": "7%"}, "dielectric constant κ": {"bar": "missed, with an error in a change of 37% (45% among films), against a bar of 15% and 90% for predicting no change", "least_change_taken_as_resolved": "57%"}, "Tauc gap": {"bar": "missed, with an error in a change of 23%, against a bar of 9% and 39% for predicting no change", "least_change_taken_as_resolved": "26%"}, "mean bond length": {"bar": "missed, with an error in a change of 2.7% among films, against a bar of 2% and 22% for predicting no change", "least_change_taken_as_resolved": "4%"}, "mean coordination number": {"bar": "missed, with an error in a change of 13% (15% among films), against a bar of 10% and 69% for predicting no change", "least_change_taken_as_resolved": "17%"}}}, "density_g_per_cm3": {"mean": 3.139, "standard_error": 0.048, "cells": 6}, "youngs_modulus_gpa": {"mean": 73.955, "standard_error": 3.591, "cells": 6}, "refractive_index": {"mean": 1.656, "standard_error": 0.013, "cells": 4}, "static_dielectric_constant": {"mean": 6.991, "standard_error": 0.277, "cells": 4}, "tauc_gap_ev": {"mean": 5.919, "standard_error": 0.061, "cells": 4}, "mean_coordination": {"mean": 4.392, "standard_error": 0.038, "cells": 6}, "mean_bond_length_angstrom": {"mean": 1.799, "standard_error": 0.007, "cells": 6}, "formation_energy_ev_per_atom": {"mean": -2.999, "standard_error": 0.005, "cells": 6}, "reuss_lower_bound_on_youngs_modulus_gpa": 66.966, "neighbours": {"O": {"Si": {"number": 1.397, "median_distance_angstrom": 1.623}, "Zn": {"number": 0.235, "median_distance_angstrom": 2.003}, "Zr": {"number": 0.691, "median_distance_angstrom": 2.083}}, "Si": {"O": {"number": 4.0, "median_distance_angstrom": 1.623}}, "Zn": {"O": {"number": 4.043, "median_distance_angstrom": 2.003}}, "Zr": {"O": {"number": 5.688, "median_distance_angstrom": 2.083}}}, "spectrum": {"note": "Near and below the gap it includes the defect states that so fast a quench leaves.", "photon_energy_ev": [4.9, 5.4, 5.9, 6.4, 6.9, 7.4, 7.9, 8.4, 8.9], "epsilon_2": [0.0, 0.004, 0.047, 0.201, 0.742, 1.384, 1.792, 1.905, 1.841]}, "notes_on_the_results": {"remarks": ["HSE06's highest filled and lowest empty levels at Γ, which may be a defect's, lie 5.13, 5.32, 5.79, 5.01 eV apart in the cells. It puts the six levels on each side of the gap 1.24 eV further apart, on average, than r²SCAN does.", "Tauc's line is fitted to the cells' mean r²SCAN spectrum of independent electrons, raised by that much, where α is 30,000 to 200,000 cm⁻¹. α first reaches 10,000 cm⁻¹ at 6.00 eV and 100,000 cm⁻¹ at 6.80 eV.", "The cells' own indices are 1.657, 1.618, 1.680, 1.669, and those cells' mean density is 3.154 g/cm³."]}, "run_times": ["melt and quench on the learned potential PET-MAD-S 1.6 (with VASP's single points, to correct its pressure), 6 runs (99 to 101 atoms): 6,332 to 6,980 s each on 4 vCPUs (AMD EPYC).", "r²SCAN+rVV10 relaxation in VASP, 6 runs (99 to 101 atoms): 484 to 3,423 s each on 16 vCPUs (AMD EPYC).", "r²SCAN response to a field in VASP, 4 runs (99 to 101 atoms): 1,276 to 2,604 s each on 16 vCPUs (AMD EPYC, Intel Xeon).", "r²SCAN+rVV10 force constants in VASP, 4 runs (99 to 101 atoms): 901 to 1,151 s each on 16 vCPUs (AMD EPYC, Intel Xeon).", "r²SCAN+rVV10 elastic constants in VASP, 6 runs (99 to 101 atoms): 1,491 to 2,845 s each on 16 vCPUs (AMD EPYC, Intel Xeon).", "HSE06 levels in VASP, 4 runs (99 to 101 atoms): 169 to 334 s each on 16 vCPUs (AMD EPYC, Intel Xeon).", "r²SCAN optical spectrum in VASP, 4 runs (99 to 101 atoms): 429 to 939 s each on 16 vCPUs (AMD EPYC, Intel Xeon).", "r²SCAN response to a field in VASP (again, by damped steps, as the Born charges had missed their sum rule), 2 runs (99 to 101 atoms): 1,734 to 1,912 s each on 16 vCPUs (Intel Xeon)."]}